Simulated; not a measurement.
{"step": "CH3N(C)CH2CH* → CH3N(C)CH2C* + H*", "face": "CoAl(110)", "about": "Part of a network of reactions for the thermal atomic layer deposition of CoAl on itself. The slab was cut from the crystal at rev-vdW-DF2's lattice (a = 2.839 Å), and is 6.2 Å thick, with its lowest 50% of atoms held and Al and Co outermost. It's the face that NiAl and RhAl have lowest in rev-vdW-DF2, and its surface energy is 5% above that of CoAl's own lowest, (210), at the middle of the film's range of chemical potentials. In rev-vdW-DF2's tests of this slab with Cl, CO and an adatom, a finer k-mesh than the energies' moved an energy of adsorption by up to 0.02 eV (0.8%), a wider cell (where the site was the same) by 0.006 eV (0.3%), and more held layers by 0.04 eV (1.9%), where the percentages are of those energies' mean size. The clean slab has no moment in rev-vdW-DF2, but r²SCAN+rVV10 has a magnetic state that is 41 meV an atom lower, which isn't used.", "method": "Plane-wave PAW DFT in our DFT code. rev-vdW-DF2 made the structures and vibrations, from starts that learned potentials proposed, and r²SCAN+rVV10, optB88-vdW and RPBE are single points on those structures. optB88-vdW is close kin to rev-vdW-DF2, so their agreement shows little, and RPBE has no dispersion, so it binds large fragments too weakly. A star marks what is adsorbed. Each fragment is alone in its cell on a clean face, where a film that grows is crowded and rough. Energies are electronic, with no zero-point energy unless they say so. The slab is Al32Co32, with its lowest 32 atoms held, in a cell of 0.91 nm² by 25 Å, with a dipole correction. Its k-mesh is 2×2 shifted for structures and 3×3 shifted for energies, which are extrapolated from a Gaussian smearing of 0.2 eV. Each energy had a search for lower electronic states. rev-vdW-DF2's also tested for a magnet, and the other methods have spin only where it found one. Wavenumbers are with the slab held still, so by the reduced mass the stretch of a bond to one of its atoms is too low, by up to about half where that atom is much the lighter. Reactants and products are each at their lowest found, and apart, from runs that aren't among those timed here. Atoms count as bonded within 1.22 times the sum of their covalent radii plus 0.1 Å, and hollows of different stacking aren't told apart.", "search": "The learned potential PET-MAD began 18 scans and 40 guesses with the bonds half made, and refined the lowest, which it also tried at 24 other places. Another learned potential climbed from 32 copies of the lowest tops. DFT tried 1 of the lowest paths, and a lower one may exist. Moves between sites and conformers are taken to be faster than the step. One calculator jumped between all these structures, which is the likely cause of any warning on its trajectory's energy.", "known_errors": ["Against 15 barriers of small molecules on Ru, Rh, Ir and NiAl, derived from measurements (three are those of functionals that match molecular beams, one of them RPBE), the mean absolute error was 0.41 eV (46% of the mean size) in rev-vdW-DF2, 0.50 (55%) in r²SCAN+rVV10, 0.35 (39%) in optB88-vdW and 0.16 (18%) in RPBE. On average rev-vdW-DF2 put the 7 from the gas 0.56 eV (77%) too low, the 5 splittings on the surface 0.29 eV (31%) too low and the 3 recombinations 0.28 eV (22%) too high. In rev-vdW-DF2, 29 differences between them of over 0.2 eV (0.87 on average) were 58% off, and 86% had the right sign. So rev-vdW-DF2 missed our pass mark (0.2 eV and 25%, with differences under 50% off and 85% right in sign). RPBE met it. Trends between faces are barely tested. No measured case had a halogen, a precursor or a large ligand, or was on Mo or a silicide.", "A random 162 steps were searched again on PET-MAD alone, about three times as hard and from another seed. In rev-vdW-DF2 its top was over 0.1 eV lower (about 14% of a typical barrier) in 24, and that much higher in 11. Only 10 of the lower ones were converged saddles that lead to the products, and those were at most 0.5 eV lower.", "As a test of the program alone, VASP made r²SCAN+rVV10 single points on the same structures for 1099 steps of smaller fragments without spin. Its barriers differed from our DFT code's by a mean 0.004 eV (0.6% of their mean size), and by at most 0.03."], "outcome": "The top is a saddle that was converged on DFT's forces, with a negative curvature along its mode. DFT relaxations from its two sides gave the structures before and after it. Those could stop at 0.05 eV/Å, so either may be a shelf and no true minimum.", "top_above_the_reactants_eV": {"rev-vdW-DF2": 0.09, "r²SCAN+rVV10": 0.12, "optB88-vdW": 0.12, "RPBE": 0.12, "range": "0.03 eV, 27% of their mean size (0.03 eV without RPBE)"}, "reaction_energy_eV": {"rev-vdW-DF2": -0.66, "r²SCAN+rVV10": -0.7, "optB88-vdW": -0.65, "RPBE": -0.65, "range": "0.05 eV, 8% of their mean size (0.05 eV without RPBE)", "signs": "agree"}, "rates": {"about": "By transition-state theory, at kT/h over the highest in free energy of the top and the two sides, with no tunnelling, diffusion or count of equivalent paths. Where two fragments meet, a constant is per site, and is to be multiplied by both coverages. The adsorbate's atoms vibrate harmonically on a rigid slab, with imaginary modes and those under 50 cm⁻¹ raised to that, which understates the entropy of what is loosely bound.", "°C": [200, 300, 400], "forward": {"rev-vdW-DF2_zero_point_change_to_the_top_eV": -0.09, "rev-vdW-DF2_prefactor_over_the_top_at_300_°C_per_s": "9.0e+12", "log10_rate_constant_per_s": {"rev-vdW-DF2": [12.8, 12.9, 12.9], "r²SCAN+rVV10": [12.5, 12.6, 12.7], "optB88-vdW": [12.5, 12.7, 12.8], "RPBE": [12.5, 12.6, 12.7], "range": [0.3, 0.3, 0.2], "range_without_RPBE": [0.3, 0.3, 0.2]}}, "backward": {"rev-vdW-DF2_zero_point_change_to_the_top_eV": -0.01, "rev-vdW-DF2_prefactor_over_the_top_at_300_°C_per_s": "1.1e+13", "log10_rate_constant_per_s": {"rev-vdW-DF2": [5.1, 6.5, 7.5], "r²SCAN+rVV10": [4.4, 5.9, 7.0], "optB88-vdW": [4.9, 6.4, 7.4], "RPBE": [4.9, 6.3, 7.4], "range": [0.7, 0.6, 0.5], "range_without_RPBE": [0.7, 0.6, 0.5]}}}, "in_rev-vdW-DF2": {"apart": {"CH3N(C)CH2CH*": "C to 2 Al and 2 Co (×2); H to 1 Co", "CH3N(C)CH2C*": "C to 2 Al and 2 Co (×2)", "H*": "H to 2 Co"}, "along_the_path": {"before": {"eV_against_the_top_on_the_structures_mesh": -0.1, "parting_C10–H11_Å": 1.21, "bonded": "C to 2 Al and 2 Co (×2); H to 1 Co"}, "top": {"eV_against_the_top_on_the_structures_mesh": 0.0, "parting_C10–H11_Å": 1.54, "bonded": "C to 2 Al and 2 Co (×2); H to 1 Co"}, "after": {"eV_against_the_top_on_the_structures_mesh": -0.58, "parting_C10–H11_Å": 2.92, "bonded": "C to 2 Al and 2 Co (×2); H to 2 Co"}}, "at_the_top": {"bonds_to_the_slab_Å": {"C1–Co(s)": [1.83, 1.88], "C1–Al(s)": [2.44, 2.44], "C10–Co(s)": [1.84, 1.84], "C10–Al(s)": [2.44, 2.44], "H11–Co(s)": [1.52]}, "own_bonds_Å": {"C1–N2": 1.34, "N2–C3": 1.46, "N2–C7": 1.47, "C7–C10": 1.51}, "bader_charge_e": -1.33, "bader_charges_e": {"C1": -0.22, "N2": -1.1, "C3": 0.33, "C7": 0.33, "C10": -0.77}, "work_function_eV": {"clean": 5.0, "with_it": 3.71}, "d_band_centre_of_the_bonded_atoms_when_clean_eV": -0.72, "moment_of_the_cell_μB": 0.65, "largest_move_of_a_slab_atom_Å": 0.25, "wavenumbers_cm-1": "648i 53 113 135 178 212 224 318 380 395 405 551 626 690 873 902 1038 1085 1086 1154 1173 1232 1364 1387 1419 1430 1474 1907 2865 2892 2924 2979 3044", "structure_Å": "C1 0.00 0.00 1.17; N2 -0.28 -0.40 2.42; C3 0.19 0.29 3.61; H4 0.80 -0.38 4.24; H5 -0.66 0.67 4.21; H6 0.81 1.14 3.29; C7 -1.13 -1.59 2.56; H8 -0.59 -2.36 3.14; H9 -2.04 -1.33 3.14; C10 -1.47 -2.08 1.17; H11 -2.35 -3.31 1.52; Al(s) -1.66 1.33 -0.04; Al(s) 1.81 -1.12 -0.04; Co(s) 0.78 1.10 -0.06; Co(s) -0.75 -1.07 -0.19; Al(s) 0.19 -3.40 -0.03; Al(s) -3.27 -0.96 -0.03; Co(s) -2.30 -3.25 0.01"}}, "doubts": ["Some of these results are doubtful; see the notes after them."], "notes_on_the_results": {"doubts": ["CH3N(C)CH2CH* has a moment, but r²SCAN+rVV10 would make the whole slab a magnet. So that method ran without spin, and its energy includes rev-vdW-DF2's change with spin, of -0.01 eV.", "CH3N(C)CH2CH* had the program's warning on its electronic state: unconfirmed state.", "CH3N(C)CH2C* has a moment, but r²SCAN+rVV10 would make the whole slab a magnet. So that method ran without spin, and its energy includes rev-vdW-DF2's change with spin, of -0.01 eV.", "The top has a moment, but r²SCAN+rVV10 would make the whole slab a magnet. So that method ran without spin, and its energy includes rev-vdW-DF2's change with spin, of -0.01 eV.", "The top had the program's warning on its electronic state: unconfirmed state."]}, "run_times": ["a search for a fragment's poses with the learned potential PET-MAD (75 atoms): 423 s on 16 vCPUs (AMD EPYC).", "a search for a step's saddles with the learned potential PET-MAD (75 atoms): 1,176 s on 16 vCPUs (Intel Xeon).", "rev-vdW-DF2 search for a saddle and its ends in our DFT code, with the learned potential PET-MAD choosing the steps (75 atoms): 623 s on 16 vCPUs (Intel Xeon).", "rev-vdW-DF2 relaxation of a slab in our DFT code (64 atoms): 17 s on 16 vCPUs (AMD EPYC).", "rev-vdW-DF2 single point on a slab in our DFT code, with a search for lower electronic states, 4 runs (64 to 75 atoms): 11 to 413 s each on 16 vCPUs (AMD EPYC).", "r²SCAN+rVV10 single point on a slab in our DFT code, with a search for lower electronic states, 2 runs (64 to 75 atoms): 66 to 200 s each on 16 vCPUs (AMD EPYC, Intel Xeon).", "optB88-vdW single point on a slab in our DFT code, with a search for lower electronic states, 2 runs (64 to 75 atoms): 23 to 778 s each on 16 vCPUs (AMD EPYC).", "RPBE single point on a slab in our DFT code, with a search for lower electronic states, 2 runs (64 to 75 atoms): 18 to 763 s each on 16 vCPUs (AMD EPYC).", "searches for saddles and their ends with a learned potential, and not DFT (75 atoms): 16 s on one shared H100.", "rev-vdW-DF2 force constants of an adsorbate by finite differences in our DFT code, 2 runs (75 atoms): 309 to 447 s each on 16 vCPUs (AMD EPYC, Intel Xeon)."]}